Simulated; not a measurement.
{"formula": "BiI3", "space_group": "R-3", "property": "a U for most anions' p and metals' d shells, and the gap", "method": {"name": "ACBN0, starting from the crystal as relaxed in r²SCAN+rVV10", "program": "Octopus 16.4; Quantum ESPRESSO 7.5", "run_in": "PBEsol+U by ACBN0", "as_run": ["Octopus calculated a U, less its J, for each shell below, from its own orbitals and occupations by ACBN0, self-consistently in PBEsol, without spin or spin–orbit coupling and with no atom moved."], "by_quantity": ["band gap: PBEsol with ACBN0's U's"], "in_general": "ACBN0 gives most anions' p shells and most metals' filled or filling d shells a U, from their Hartree–Fock energy, self-consistently in PBEsol without spin–orbit coupling. Its orbitals aren't orthogonalised, which can change gaps by 1 eV. A magnet starts from its ground state's order, and its orbitals' states aren't searched. On 67 crystals, four magnetic, our tests missed measured gaps by 0.5 eV on average, and by up to 2.4. Octopus calculates the U's and the bands, and Quantum ESPRESSO checks the gap with the same U's. Our own scripts read the gaps from them."}, "notes": ["Octopus calculated a U, less its J, for each shell below, from its own orbitals and occupations by ACBN0, self-consistently in PBEsol, without spin or spin–orbit coupling and with no atom moved.", "Hubbard U: Bi 5d 15.61 and I 5p 4.44 eV. No other shell gets one. A state counts towards a U by its share on that shell, so the U is smaller, often by half, where the shell's band mixes with another.", "The band edges were sought on the k-mesh, and at the ground state's own edges and nearest valleys."], "structure": {"cell": {"a": 7.55, "c": 20.871}, "sites": [["Bi", "6c", 0, 0, 0.1666], ["I", "18f", 0.0033, 0.3353, 0.9198]], "relaxed_in": "r²SCAN+rVV10", "starting_structure": "a measured one from the Crystallography Open Database"}, "values": {"band_gap_by_ACBN0_in_eV": 3.21, "mean_U_of_the_most_electronegative_anion's_p_shell_by_ACBN0_in_eV": 4.4}, "notes_on_the_results": {"notes": ["Band gap: those U's give 3.21 eV (Quantum ESPRESSO, which checks it, gives 3.21 eV). It is indirect, and the least direct one is 3.24 eV. In plain PBEsol, on the same structure, the gap is 2.35 eV."]}, "run_times": {"this_calculation": ["Octopus, PBEsol ACBN0 self-consistent DFT+U ground state with a second run without U (8 atoms, 2×2×2 k-mesh, 46×48×46 real-space grid): 7.4 min on 16 vCPUs (AMD EPYC)."]}}